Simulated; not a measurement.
{"formula": "KLiSiAs2", "space_group": "C2/m", "property": "orbital make-up of the electronic states", "method": {"name": "r²SCAN, with Löwdin's projections of the states", "program": "our DFT code", "known_error": "In our tests on 61 crystals, our DFT code and VASP agreed within 0.05 eV on a centre and 1 point on a share nine times in ten, but another choice of orbitals often changes a share by 10 to 60% of itself, and typically moves a centre by 0.1 eV, or by 0.3 for an early metal's d and 0.7 for a metal's p."}, "notes": ["Our DFT code projects the states on free atoms' orbitals, made orthogonal by Löwdin's method, and our own script averages over energy, so counts and shares are approximate.", "A shell's centre is the mean energy of the middle 80% of its filled states, over all its element's atoms, and its marks are the means around their 10% and 90% points. Its count includes its share of the bonds, so a formally empty shell has one too.", "Energies are from the valence-band top, and states are counted down to −17 eV. A shell may have gaps between its marks, so its centre is a mean and needn't be a level. Weight in a distant band can pull a mark far out, and the centre too.", "The shares of the highest filled and the lowest empty state are means over any states that are degenerate with them. Those within 0.3 eV can differ, since a flatter band nearby can outweigh that state.", "The rest of the states lies in shells that aren't named, such as most elements' outer s, or in no orbital, as between the atoms. At the lowest empty state it is so large that the named shells are a poor description. Most metals' empty p shells aren't projected on, so their neighbours' counts and shares take in part of that weight."], "caution": "The crystal's structure or ground state is in some doubt; see the notes after the results.", "values": {"filled_shells": {"K 3p": {"electrons_per_atom": 6.0, "centre_eV": -15.15, "lower_mark_eV": -15.3, "upper_mark_eV": -15.1}, "Si 3p": {"electrons_per_atom": 2.5, "centre_eV": null, "lower_mark_eV": null, "upper_mark_eV": -2.7}, "As 4s": {"electrons_per_atom": 1.6, "centre_eV": -10.83, "lower_mark_eV": -13.0, "upper_mark_eV": -5.6}, "As 4p": {"electrons_per_atom": 4.1, "centre_eV": -2.78, "lower_mark_eV": -6.1, "upper_mark_eV": -1.1}}, "shares_within_0.3_eV_of_the_valence_band_top_percent": {"As 4p": 95, "Si 3p": 1, "the rest": 4}, "shares_within_0.3_eV_of_the_conduction_band_bottom_percent": {"As 4p": 25, "Si 3p": 23, "As 4s": 16, "the rest": 36}, "shares_of_the_highest_filled_state_percent": {"As 4p": 96, "the rest": 4}, "shares_of_the_lowest_empty_state_percent": {"As 4s": 22, "As 4p": 21, "Si 3p": 17, "the rest": 41}}, "structure": {"cell": {"a": 13.352, "b": 3.912, "c": 10.343, "beta": 120.34}, "sites": [["K", "4i", 0.1776, 0, 0.137], ["Li", "4i", 0.3469, 0, 0.575], ["Si", "4i", 0.0259, 0, 0.6659], ["As", "4i", 0.1509, 0, 0.5688], ["As", "4i", 0.4556, 0, 0.1816]], "relaxed_in": "r²SCAN", "starting_structure": "a calculated one from the Alexandria database"}, "ground_state": {"method": "r²SCAN", "program": "our DFT code", "energy_above_hull_meV_per_atom": 24, "magnetic_order": "none"}, "notes_on_the_results": {"notes": ["Part of Si 3p lies far down, among the s bands, which pull its lower mark down to −11.4 eV, and can pull its centre too, which comes out at −5.42 eV, so neither is given as a value.", "The highest energy at which K 3p holds most of the states is −15.05 eV, and the next band begins 1.45 eV above that.", "The remaining notes are on the crystal's structure and ground state.", "In r²SCAN, a gap as narrow as this crystal's is often half the real one, or less."]}, "run_times": {"this_property": ["Our DFT code, r²SCAN single point with density of states (10 atoms, 8×8×8 k-mesh, 15×15×15 k-mesh for the density of states): 88 s on 16 vCPUs (Intel Xeon)."]}}